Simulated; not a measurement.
{"formula": "Au3TaSe4", "space_group": "P-43m", "property": "spin–orbit splittings at the band edges", "method": {"name": "r²SCAN with spin–orbit coupling", "program": "dft", "known_error": "In our tests on 11 semiconductors with no atom heavier than tellurium, r²SCAN's split-off energies were typically 5% under the measured ones (in Carrier and Wei, arXiv:cond-mat/0403409), while its gaps are usually too narrow, and its spin splittings have had only one test against measurement (Sakano et al., arXiv:1205.3005)."}, "notes": ["The bands, and so the gap, were made self-consistent with spin–orbit coupling, with no atom moved."], "caution": "The crystal's structure or ground state is in some doubt; see the notes after the results.", "values": {"r²SCAN_gap_without_the_coupling_eV": 0.71, "r²SCAN_gap_with_the_coupling_eV": 0.67, "valence_top_at": "R", "conduction_bottom_at": "Γ", "valence_split_off_energy_eV": 0.057, "valence_spin_splitting_meV": 0, "valence_spin_splitting_coefficient_α_eV_Å": "under 0.05", "conduction_spin_splitting_meV": 0, "conduction_spin_splitting_coefficient_α_eV_Å": "under 0.05"}, "structure": {"cell": {"a": 6.012}, "sites": [["Au", "3c", 0, 0.5, 0.5], ["Ta", "1b", 0.5, 0.5, 0.5], ["Se", "4e", 0.259, 0.259, 0.259]], "relaxed_in": "r²SCAN+rVV10", "starting_structure": "a guess, made by putting other elements into another crystal's structure, and relaxing or resizing it with learned potentials"}, "ground_state": {"method": "r²SCAN+rVV10", "program": "dft", "energy_above_hull_meV_per_atom": 112, "magnetic_order": "none"}, "notes_on_the_results": {"notes": ["Without the coupling, the valence edge at R is a threefold level. With it, the edge there is twofold, counting spins, and a fourfold level lies 57 meV lower, which is the split-off energy. The coupling has the reverse of its sign in p orbitals, so papers often give this energy a minus sign.", "Without the coupling, the conduction edge isn't a threefold level that lies clear of the other bands, so it gets no split-off energy.", "Spins at the valence edge: the band's two branches lie within 1 meV of each other. Near R they have no splitting that is linear in k, or one with a coefficient under 0.05 eV Å.", "Spins at the conduction edge: the band's two branches lie within 1 meV of each other. Near Γ they have no splitting that is linear in k, or one with a coefficient under 0.05 eV Å.", "The remaining notes are on the crystal's structure and ground state.", "At its size, the gap in r²SCAN+rVV10 is typically 20 to 40% too narrow, by our tests, and can be under half the real one."]}, "run_times": {"this_property": ["r²SCAN single point, 2 runs (8 atoms): 7 s (54 k-points) and 13 s (256 k-points) on 4 vCPUs (AMD EPYC).", "r²SCAN single point with band energies, 2 runs (8 atoms, 5×5×5 k-mesh): 10 s (bands at 11 k-points) and 19 s (bands at 36 k-points) on 4 vCPUs (AMD EPYC).", "r²SCAN+SOC single point with band energies (8 atoms, 5×5×5 k-mesh, with a search for the band edges over many further k-points): 24 s on 16 vCPUs (AMD EPYC).", "Together these used 9.7 vCPU-minutes."]}}